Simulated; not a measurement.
{"formula": "Pd6InAs", "space_group": "P4/mmm", "property": "orbital make-up of the electronic states", "method": {"name": "r²SCAN, with Löwdin's projections of the states", "program": "our DFT code", "known_error": "In our tests on 61 crystals, our DFT code and VASP agreed within 0.05 eV on a centre and 1 point on a share nine times in ten, but another choice of orbitals often changes a share by 10 to 60% of itself, and typically moves a centre by 0.1 eV, or by 0.3 for an early metal's d and 0.7 for a metal's p."}, "notes": ["Our DFT code projects the states on free atoms' orbitals, made orthogonal by Löwdin's method, and our own script averages over energy, so counts and shares are approximate.", "A shell's centre is the mean energy of the middle 80% of its filled states, over all its element's atoms, and its marks are the means around their 10% and 90% points. Its count includes its share of the bonds, so a formally empty shell has one too.", "Energies are from the Fermi level, and states are counted down to −12 eV, or −17 for In 5s, In 5p, As 4s and As 4p. A shell may have gaps between its marks, so its centre is a mean and needn't be a level. Weight in a distant band can pull a mark far out, and the centre too.", "Densities of states are of both spins, and are converged to about 5%, except beside narrow peaks and in dips. Those at the Fermi level are averaged over about 0.1 eV, so beside a steep edge they take in its tail.", "The rest of the states lies in shells that aren't named, such as most elements' outer s, or in no orbital, as between the atoms. Most metals' empty p shells aren't projected on, so their neighbours' counts and shares take in part of that weight.", "These states are calculated without spin–orbit coupling, which would split In 5p."], "structure": {"cell": {"a": 3.951, "c": 7.943}, "sites": [["Pd", "1a", 0, 0, 0], ["Pd", "1b", 0, 0, 0.5], ["Pd", "4i", 0, 0.5, 0.2584], ["In", "1c", 0.5, 0.5, 0], ["As", "1d", 0.5, 0.5, 0.5]], "relaxed_in": "r²SCAN", "starting_structure": "a calculated one from the Alexandria database"}, "values": {"filled_shells": {"Pd 4d": {"electrons_per_atom": 9.3, "centre_eV": -2.69, "lower_mark_eV": -4.7, "upper_mark_eV": -0.9}, "In 5s": {"electrons_per_atom": 1.1, "centre_eV": -5.99, "lower_mark_eV": -7.9, "upper_mark_eV": -0.7}, "In 5p": {"electrons_per_atom": 1.9, "centre_eV": -3.76, "lower_mark_eV": -6.0, "upper_mark_eV": -1.5}, "As 4s": {"electrons_per_atom": 1.7, "centre_eV": -11.33, "lower_mark_eV": -12.7, "upper_mark_eV": -2.0}, "As 4p": {"electrons_per_atom": 3.2, "centre_eV": -4.97, "lower_mark_eV": -6.3, "upper_mark_eV": -1.7}}, "states_at_the_fermi_level_per_eV_per_atom": 0.29, "mean_states_per_eV_per_atom_in_ranges_from_the_fermi_level": {"−1.5 to 0 eV": 1.14, "−0.3 to 0 eV": 0.66, "0 to 0.3 eV": 0.2, "0 to 1.5 eV": 0.39}, "shares_at_the_fermi_level_percent": {"Pd 4d": 80, "As 4p": 8, "In 5s": 3, "In 5p": 2, "the rest": 6}, "states_at_the_fermi_level_per_eV_per_atom_of_its_element": {"Pd 4d": 0.31, "In 5s": 0.076, "In 5p": 0.059, "As 4s": 0.003, "As 4p": 0.2}}, "ground_state": {"method": "r²SCAN", "program": "our DFT code", "energy_above_hull_meV_per_atom": 107, "magnetic_order": "none"}, "notes_on_the_results": {"notes": ["Within 1.5 eV of the Fermi level the density of states, per eV and atom and averaged over about 0.1 eV, is highest (2.03) at the lower end of that range. Within 1.5 eV of the Fermi level it is lowest (0.19) at +0.15 eV."]}, "run_times": {"this_property": ["Our DFT code, r²SCAN single point with density of states (8 atoms, 405 k-points, 2,601-point k-mesh for the density of states): 15 s on 16 vCPUs (Intel Xeon)."]}}